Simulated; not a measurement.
{"formula": "Ca3CoMnO6", "space_group": "C2/c", "property": "Raman spectrum", "method": {"name": "harmonic modes at Γ, from force constants by displacements in r²SCAN+U, and Raman tensors by perturbation theory in PBEsol, with Placzek's formula for a powder's areas at 532 nm and 300 K, off resonance", "program": "The DFT code, with our own scripts for the modes, their symmetries and their areas", "known_error": "In our tests on 11 magnets with a gap, ten of them with a U, half of 62 measured Raman lines were met within 1.2%, and nine in ten within 3.8%; none of those crystals had an imaginary mode at Γ."}, "notes": ["Strongest means of largest area. Widths aren't calculated, and a narrow line may stand taller.", "At third order the DFT code takes a magnet only in a GGA without a U, whose gap is usually far too narrow, and the response may then be several times too large. So the lines' areas, the permittivity and any longitudinal frequency are unsettled, and nothing that rests on them counts as a value.", "A mode whose frequency is imaginary or zero has no Raman strength.", "Only a few kinds of bond are examined in naming a mode's motion, so it may also stretch others.", "Scattering by magnons is left out.", "A negative frequency is an imaginary one.", "Wavevectors q are in the reciprocal axes of the conventional cell.", "The remaining notes are on the crystal's structure and ground state.", "In our tests on oxides, the gap in r²SCAN with a U missed measured ones by 0.5 eV on average, and was about as often too wide as too narrow.", "r²SCAN+U can choose the wrong magnetic order, or give one to a crystal that really has none.", "With a U, an order of the d orbitals can distort a crystal far more than it really does."], "caution": "Some of these results are doubtful; see the notes after them.", "values": {"lines_allowed_by_symmetry": 30, "strongest_line_cm-1": null, "strongest_line_percent_of_area": null, "strongest_line_efficiency_1e-9_per_cm_per_sr": null, "total_efficiency_1e-9_per_cm_per_sr": null, "lines": [{"frequency_cm-1": -75, "symmetry": "Bg", "area_percent_of_strongest": null, "kinetic_energy_and_motion": "Co 64%, Ca 19%, O 17%"}, {"frequency_cm-1": 137, "symmetry": "Ag", "area_percent_of_strongest": null, "kinetic_energy_and_motion": "Co 77%"}, {"frequency_cm-1": 179, "symmetry": "Ag", "area_percent_of_strongest": null, "kinetic_energy_and_motion": "Ca 99%"}, {"frequency_cm-1": 179, "symmetry": "Bg", "area_percent_of_strongest": null, "kinetic_energy_and_motion": "O 58%, Ca 24%, Co 18%"}, {"frequency_cm-1": 181, "symmetry": "Bg", "area_percent_of_strongest": null, "kinetic_energy_and_motion": "Ca 79%"}, {"frequency_cm-1": 195, "symmetry": "Ag", "area_percent_of_strongest": null, "kinetic_energy_and_motion": "Ca 95%"}, {"frequency_cm-1": 196, "symmetry": "Bg", "area_percent_of_strongest": null, "kinetic_energy_and_motion": "Ca 89%"}, {"frequency_cm-1": 205, "symmetry": "Bg", "area_percent_of_strongest": null, "kinetic_energy_and_motion": "O 87%"}, {"frequency_cm-1": 225, "symmetry": "Ag", "area_percent_of_strongest": null, "kinetic_energy_and_motion": "Ca 55%, O 44%"}, {"frequency_cm-1": 230, "symmetry": "Ag", "area_percent_of_strongest": null, "kinetic_energy_and_motion": "O 84%"}, {"frequency_cm-1": 245, "symmetry": "Bg", "area_percent_of_strongest": null, "kinetic_energy_and_motion": "O 52%, Ca 35%"}, {"frequency_cm-1": 248, "symmetry": "Bg", "area_percent_of_strongest": null, "kinetic_energy_and_motion": "Co 48%, Ca 33%, O 19%"}, {"frequency_cm-1": 248, "symmetry": "Ag", "area_percent_of_strongest": null, "kinetic_energy_and_motion": "O 87%"}, {"frequency_cm-1": 251, "symmetry": "Bg", "area_percent_of_strongest": null, "kinetic_energy_and_motion": "Ca 55%, O 44%"}, {"frequency_cm-1": 263, "symmetry": "Ag", "area_percent_of_strongest": null, "kinetic_energy_and_motion": "O 59%, Ca 35%"}, {"frequency_cm-1": 295, "symmetry": "Ag", "area_percent_of_strongest": null, "kinetic_energy_and_motion": "Ca 81%"}, {"frequency_cm-1": 297, "symmetry": "Bg", "area_percent_of_strongest": null, "kinetic_energy_and_motion": "Ca 84%"}, {"frequency_cm-1": 302, "symmetry": "Bg", "area_percent_of_strongest": null, "kinetic_energy_and_motion": "Ca 66%, Co 27%"}, {"frequency_cm-1": 400, "symmetry": "Bg", "area_percent_of_strongest": null, "kinetic_energy_and_motion": "O 99%"}, {"frequency_cm-1": 405, "symmetry": "Ag", "area_percent_of_strongest": null, "kinetic_energy_and_motion": "O 99%"}, {"frequency_cm-1": 433, "symmetry": "Bg", "area_percent_of_strongest": null, "kinetic_energy_and_motion": "O 91%"}, {"frequency_cm-1": 438, "symmetry": "Ag", "area_percent_of_strongest": null, "kinetic_energy_and_motion": "O 99%"}, {"frequency_cm-1": 442, "symmetry": "Bg", "area_percent_of_strongest": null, "kinetic_energy_and_motion": "O 98%"}, {"frequency_cm-1": 507, "symmetry": "Ag", "area_percent_of_strongest": null, "kinetic_energy_and_motion": "O 100%"}, {"frequency_cm-1": 537, "symmetry": "Bg", "area_percent_of_strongest": null, "kinetic_energy_and_motion": "O 100%; stretches Mn–O"}, {"frequency_cm-1": 538, "symmetry": "Ag", "area_percent_of_strongest": null, "kinetic_energy_and_motion": "O 100%; stretches Mn–O"}, {"frequency_cm-1": 572, "symmetry": "Ag", "area_percent_of_strongest": null, "kinetic_energy_and_motion": "O 99%; stretches Mn–O"}, {"frequency_cm-1": 573, "symmetry": "Bg", "area_percent_of_strongest": null, "kinetic_energy_and_motion": "O 99%; stretches Mn–O"}, {"frequency_cm-1": 658, "symmetry": "Bg", "area_percent_of_strongest": null, "kinetic_energy_and_motion": "O 99%; stretches Mn–O"}, {"frequency_cm-1": 669, "symmetry": "Ag", "area_percent_of_strongest": null, "kinetic_energy_and_motion": "O 100%; stretches Mn–O"}], "optical_modes_by_where_symmetry_allows_them": {"Raman": "14Ag + 16Bg", "infrared": "16Au + 17Bu"}, "mean_electronic_permittivity_in_PBEsol": null}, "structure": {"cell": {"a": 8.809, "b": 9.118, "c": 6.32, "beta": 92.64}, "sites": [["Ca", "4e", 0, 0.1107, 0.25], ["Ca", "8f", 0.1829, 0.43, 0.3877], ["Co", "4e", 0, 0.7454, 0.25], ["Mn", "4c", 0.25, 0.25, 0], ["O", "8f", 0.0644, 0.3508, 0.0434], ["O", "8f", 0.1309, 0.0845, 0.9156], ["O", "8f", 0.2333, 0.3142, 0.7137]], "relaxed_in": "r²SCAN+U (U = 2.3 eV on Co and 1.7 eV on Mn)", "starting_structure": "a measured one from the Crystallography Open Database"}, "ground_state": {"method": "r²SCAN+U", "program": "dft", "energy_above_hull_meV_per_atom": 0, "magnetic_order": "ferrimagnetic"}, "notes_on_the_results": {"notes": ["Those differ slightly, which adds to the error of any difference between the runs, and can by itself fail a check.", "By the unsettled areas, the line of largest area above 50 cm⁻¹, at 225 cm⁻¹ and of symmetry Ag, has an efficiency of 38023 × 10⁻⁹ per cm and steradian, and 32% of the area of all the lines above 50 cm⁻¹. Together, they have 120695 × 10⁻⁹ per cm and steradian.", "The line at 137 cm⁻¹ is 93% as strong as the strongest, so a small error could make them change places.", "In the vibration at 225 cm⁻¹, with the largest move of an atom taken as 0.1 Å, the first-order changes of length include −0.08 to +0.08 Å for Co–O (2.11 to 2.17 Å long, and changing most at 2.11) and −0.11 to +0.17 Å for Ca–O (2.34 to 2.62 Å long, and changing most at 2.44).", "For the three strongest lines by the unsettled areas, the sites with at least 15% of the kinetic energy are: Ca2 (55%), O3 (23%) and O1 (19%) in the Ag line at 225 cm⁻¹; Co (77%) in the Ag line at 137 cm⁻¹; Ca2 (29%), O2 (26%) and O1 (24%) in the Ag line at 263 cm⁻¹. An element's sites are numbered in the structure's order.", "With a least direct gap of only 0.37 eV in PBEsol, the Raman strengths are rough, and in our test a gap of 1.2 eV gave ZnO the wrong strongest line. They grow fast as a gap narrows, so any error in the gap shows in them, and a laser of 2.33 eV that is near the real gap, or above it, gives other strengths, by resonance.", "An imaginary frequency means that in r²SCAN+U the crystal would distort along that vibration. Moving the atoms along the vibration at 75i cm⁻¹ would lower the space group to P-1.", "An imaginary mode, Bu at 44i cm⁻¹, isn't Raman-active, and so isn't among the lines.", "Its harmonic spectrum, by frozen waves, has a mode of 83i cm⁻¹ at the zone-boundary point q = (1, 0, 0), so the crystal may distort at 0 K, and all of this is for the undistorted structure.", "The remaining notes are on the crystal's structure and ground state.", "The crystal's relaxation began in space group R-3c with 22 atoms in the primitive cell, and didn't keep that symmetry."]}, "run_times": {"this_property": ["r²SCAN+U finite-difference Γ-point phonons with their ground state (22 atoms, 54 k-points, spin-polarised): 39 min on 16 vCPUs (AMD EPYC).", "PBEsol single point (22 atoms, 36 k-points, spin-polarised): 20 s on 4 vCPUs (AMD EPYC).", "PBEsol DFPT Raman tensors and χ⁽²⁾ with their ground state (22 atoms, 4×4×4 k-mesh, 6×6×6 k-mesh for the field's response in a reduced basis, spin-polarised): 68 min on 16 vCPUs (AMD EPYC).", "PBEsol single point (22 atoms, 36 k-points, spin-polarised): 23 s on 4 vCPUs (AMD EPYC).", "PBEsol single point (22 atoms, 150 k-points, spin-polarised): 27 s on 16 vCPUs (AMD EPYC).", "PBEsol single point with band energies, 2 runs (22 atoms, 150 k-points, spin-polarised): 30 s (bands at 26 k-points) and 43 s (bands at 133 k-points) on 16 vCPUs (AMD EPYC).", "Together these used 29 vCPU-hours."]}}